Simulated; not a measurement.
{"formula": "La2RuPt3Si4", "space_group": "P-4m2", "property": "electric field gradients and quadrupole couplings", "method": {"name": "r²SCAN", "program": "dft", "known_error": "These runs use's own PAW data, which differ from the ground state's."}, "notes": ["The gradients are for atoms at rest. Vzz is the tensor's principal value of largest size. A coupling is the size of eQVzz/h, for the isotope's tabulated quadrupole moment Q (Stone, IAEA, INDC(NDS)-0833, 2021). A site's number counts its element's sites in the structure's order.", "Spin–orbit coupling is left out, which can move the gradients at and beside Pt. In our tests it moved some heavy elements' by next to nothing, and Bi's in Bi₂Se₃ by over half."], "caution": "Some of these results are doubtful; see the notes after them.", "values": {"sites": {"La": {"Vzz_1e21_V_per_m2": 4.39, "asymmetry": 0.25, "isotope": "139La", "quadrupole_coupling_size_MHz": 21.8, "highest_NQR_line_MHz": 4.65}, "Ru": {"Vzz_1e21_V_per_m2": -3.77, "asymmetry": 0.0, "isotope": "101Ru", "quadrupole_coupling_size_MHz": 42.0, "highest_NQR_line_MHz": 12.6}, "Pt1": {"Vzz_1e21_V_per_m2": 2.99, "asymmetry": 0.0, "Vzz_axis": "along c"}, "Pt2": {"Vzz_1e21_V_per_m2": 2.51, "asymmetry": 0.74, "Vzz_axis": "along c (towards a neighbouring Si)"}, "Si1": {"Vzz_1e21_V_per_m2": -3.29, "asymmetry": 0.0}, "Si2": {"Vzz_1e21_V_per_m2": -3.24, "asymmetry": 0.0}, "Si3": {"Vzz_1e21_V_per_m2": 1.23, "asymmetry": 0.35}}}, "structure": {"cell": {"a": 4.231, "c": 10.046}, "sites": [["La", "2g", 0, 0.5, 0.256], ["Ru", "1a", 0, 0, 0], ["Pt", "1b", 0.5, 0.5, 0], ["Pt", "2g", 0, 0.5, 0.6227], ["Si", "1c", 0.5, 0.5, 0.5], ["Si", "1d", 0, 0, 0.5], ["Si", "2g", 0, 0.5, 0.874]], "relaxed_in": "r²SCAN", "starting_structure": "a calculated one from the Alexandria database"}, "ground_state": {"method": "r²SCAN", "program": "dft", "energy_above_hull_meV_per_atom": 0, "magnetic_order": "none"}, "notes_on_the_results": {"notes": ["At Pt1, a coarser mesh of k-points changes the gradient by 9%.", "At Pt2, a coarser mesh of k-points changes the gradient by 7%.", "By Löwdin's projections in the DFT code, Pt1's d orbitals hold 8.90 electrons, and dxy + dx²−y² − (dxz + dyz)/2 − dz² is −0.12, with z along the axis of Vzz; Pt2's d orbitals hold 8.90 electrons, and dxy + dx²−y² − (dxz + dyz)/2 − dz² is −0.07, with z along the axis of Vzz. These counts move charge from anions to cations, so they compare only between sites with like neighbours, and to about 0.03 electron. A positive imbalance makes Vzz more positive, but uneven p orbitals, which aren't counted, often outweigh it.", "The gradient at Pt1 and Pt2 is what is left of large parts that cancel.", "At La, Ru, Si1, Si2 and Si3, a coarser mesh of k-points may change the gradient by up to a quarter, or by 0.04 × 10²¹ V/m² where it is small.", "We haven't compared a gradient at Pt1 and Pt2 with measurement, so the known error doesn't cover it."]}, "run_times": {"this_property": ["r²SCAN single point with electric field gradients (10 atoms, 2,250 k-points): 3.5 min on 4 vCPUs (Intel Xeon).", "r²SCAN single point with electric field gradients on a coarser k-mesh as a check (10 atoms, 1,024 k-points): 92 s on 4 vCPUs (Intel Xeon).", "r²SCAN single point (10 atoms, 486 k-points): 30 s on 4 vCPUs (AMD EPYC).", "Together these used 22 vCPU-minutes."]}}